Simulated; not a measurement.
{"material": "amorphous SiO₂/largely crystalline HfO₂ with an oxide layer of 50% La and 50% Mg", "family": "dipole layers between amorphous silica and largely crystalline hafnia", "design": {"dopant": "La", "codopant": "Mg", "share": 50}, "added_cations_1e14_per_cm2": {"La": 3.63, "Mg": 3.63}, "method": "Learned potentials made this structure. NEP89 quenched the two films, and PET-MAD relaxed them, and then, with every mass set to 25 u, melted the middle of the stack at 5000 K, held it at 3200 K for 4.5 ps, cooled it to 1400 K in 9 ps and then to 100 K, and relaxed it. r²SCAN at 500 eV (PAW, Γ point, dipole correction) then relaxed it for up to 12 steps, towards 0.12 eV/Å. Atoms tagged 0 stayed where the potentials put them, and those tagged 2 moved as one body. The undoped stacks' and crystalline oxides' values were calculated beforehand in the DFT code, with the same PAW files. A threshold shift is the vacuum step of a blank, which is the same stack with a layer of HfO₂, less this stack's.", "check_against_measurements": "This method missed its check: for six elements, differences between mean shifts were 0.32 V off, where 0.25 was allowed and predicting no change gives 0.44. That supports a large change's direction, and not its size. The other quantities are unchecked.", "limits": "There is no silicon channel, gate metal or fixed charge, and the layer was put at the interface by hand. The potentials have no explicit long-range electrostatics. PET-MAD's energies favour large dipoles more than r²SCAN's do, so it probably exaggerates differences between layers. The slab's free faces can set its gap. The melt's height is fixed by an assumed volume for each oxide, which the added thickness mostly repeats.", "note": "This is one small glass. Its step scatters from glass to glass by 0.6 to 1.2 V, depending on the layer, so only the mean of many is a prediction. A state's shares are as the DFT code divides it among the atoms, and another division would give other shares.", "zero_of_the_shifts": "The blank only adds HfO₂ to HfO₂, which should shift nothing, yet its vacuum step lies 0.26 ± 0.05 V from that of the stack with no layer, for an unknown cause. So the zero of these shifts is unsure by about that much, and those from the blank were mostly more negative than the measured ones.", "threshold_shift_of_all_cells_V": {"mean": -0.512, "standard_error": 0.077, "cells": 128, "mean_from_the_stack_with_no_layer": -0.247}, "r2SCAN": {"vacuum_step_hafnia_less_silica_eV": -0.902, "slab_gap_eV": 3.366, "highest_filled_state_shares": {"O": 0.96, "Si": 0.0, "Hf": 0.04, "Mg": 0.0, "La": 0.0}, "lowest_empty_state_shares": {"O": 0.06, "Si": 0.01, "Hf": 0.0, "Mg": 0.0, "La": 0.93}, "threshold_shift_V": -0.956, "largest_force_left_eV_per_angstrom": 0.08, "dopants": {"La": {"effective_coordination_number": 5.15, "oxygen_bond_angstrom": 2.447, "share_of_its_oxygens_on_Si": 0.58, "share_of_its_oxygens_on_Hf": 0.42}, "Mg": {"effective_coordination_number": 4.28, "oxygen_bond_angstrom": 2.011, "share_of_its_oxygens_on_Si": 0.24, "share_of_its_oxygens_on_Hf": 0.71}}, "Si_O_Si_bridges": 42, "oxygens_on_one_Si": 12, "O_O_bonds": 0}, "structure_from_the_learned_potentials": {"cell_angstrom": [10.5, 10.5, 29.0], "elements": "O O Si O Si O O O O O Si Si O O O O O O O Si O O Si O O O O O Si O O O O Si O Si O Si O O Si O O O Si O O O Si O Si Si Si Si Si O O O O O O O O O Si Si Si Si O Si O Si Hf O O O Hf Hf O O O O O O Hf Hf O O O O O O O O O O O O O O O Hf Hf O O Hf Hf O O Hf Hf O O O Hf O O Hf Hf Hf O Hf O O O O O Hf O O Hf Hf O Hf O O O O Hf Hf O O Hf Hf Mg O La O O Mg La O La O La O Mg Mg O O O O", "tags": "000100110111100000111011001101010000010101100100101111111100111110000000112212212121222121111221222222112111122221221122112121122211211112121112111111111111111111", "positions_angstrom": [[3.497, 2.172, 6.445], [4.709, 10.22, 8.772], [0.591, 2.062, 8.806], [7.443, 2.586, 9.388], [2.102, 1.363, 6.455], [1.678, 7.81, 5.347], [0.725, 2.233, 10.382], [3.078, 3.546, 11.941], [9.574, 1.588, 8.463], [8.651, 0.704, 10.759], [6.815, 3.963, 9.938], [8.334, 7.882, 12.254], [5.331, 3.79, 10.593], [1.025, 2.388, 5.789], [9.637, 4.157, 6.538], [4.038, 8.484, 5.999], [7.383, 0.137, 8.414], [5.687, 0.768, 6.605], [4.998, 7.956, 10.842], [4.343, 4.564, 11.614], [1.245, 9.282, 13.701], [10.448, 8.305, 9.08], [4.627, 1.022, 9.743], [0.036, 6.052, 10.465], [1.365, 6.654, 7.727], [8.922, 6.267, 8.158], [8.466, 7.553, 10.658], [2.409, 7.902, 10.012], [2.509, 8.99, 6.105], [8.728, 9.424, 12.579], [2.26, 10.498, 5.58], [3.314, 1.186, 10.673], [4.19, 7.248, 8.375], [8.236, 1.189, 9.282], [9.948, 6.637, 5.812], [6.011, 10.142, 7.746], [7.526, 5.428, 6.118], [3.916, 7.174, 9.948], [5.747, 3.474, 6.519], [7.174, 1.02, 13.003], [4.978, 2.168, 7.059], [0.827, 5.331, 13.045], [9.557, 7.626, 18.551], [4.911, 2.234, 8.702], [9.001, 5.64, 6.666], [0.213, 6.059, 15.426], [5.216, 6.1, 6.479], [1.629, 1.094, 8.003], [1.835, 0.228, 14.266], [0.963, 3.523, 8.166], [5.299, 8.071, 12.444], [9.55, 6.948, 9.546], [5.731, 0.651, 12.419], [3.183, 1.932, 12.134], [10.041, 5.672, 14.035], [3.596, 5.789, 10.732], [6.813, 7.489, 12.728], [2.009, 1.321, 13.042], [6.573, 4.87, 8.572], [2.074, 9.091, 7.657], [5.393, 9.636, 12.852], [5.836, 0.777, 10.806], [9.592, 1.573, 13.13], [5.18, 5.07, 12.845], [8.637, 0.557, 12.373], [6.244, 4.941, 6.965], [4.938, 7.596, 7.007], [1.471, 7.997, 8.653], [6.199, 8.6, 7.279], [1.042, 6.544, 6.128], [1.518, 5.007, 5.844], [0.704, 3.779, 6.564], [10.003, 9.318, 19.516], [3.296, 10.355, 14.889], [6.332, 6.595, 21.838], [9.832, 4.072, 21.648], [4.711, 1.329, 18.093], [8.082, 5.479, 22.13], [8.077, 9.358, 23.584], [8.084, 10.018, 19.901], [6.332, 4.07, 21.646], [7.848, 5.392, 19.926], [2.831, 6.594, 21.84], [2.121, 7.742, 16.063], [4.581, 5.48, 22.13], [1.08, 0.232, 22.116], [8.085, 6.92, 23.65], [1.521, 2.775, 18.844], [9.831, 1.351, 21.83], [6.311, 5.118, 17.709], [3.951, 2.455, 16.608], [6.633, 7.606, 18.515], [4.24, 8.145, 19.126], [4.579, 9.359, 23.588], [4.581, 6.919, 23.653], [10.457, 10.045, 17.682], [6.328, 9.323, 21.634], [4.58, 4.106, 23.599], [9.832, 6.597, 21.828], [4.579, 1.664, 23.645], [9.832, 9.326, 21.632], [6.332, 8.069, 23.221], [5.38, 3.788, 16.256], [4.608, 0.083, 20.003], [2.831, 9.32, 21.634], [9.976, 3.543, 19.272], [1.071, 1.175, 17.527], [6.044, 10.297, 17.792], [8.178, 2.8, 19.684], [1.08, 5.48, 22.129], [9.832, 8.067, 23.215], [1.082, 4.106, 23.601], [1.081, 1.663, 23.647], [2.896, 0.226, 17.949], [2.831, 8.069, 23.221], [2.83, 1.346, 21.829], [2.587, 5.707, 18.169], [3.634, 8.447, 15.157], [9.831, 2.813, 23.228], [6.331, 2.812, 23.226], [8.224, 10.125, 15.702], [4.708, 6.531, 17.977], [8.08, 4.105, 23.602], [9.881, 2.295, 17.529], [2.829, 4.07, 21.645], [4.641, 5.368, 19.846], [1.02, 5.002, 20.103], [4.579, 0.23, 22.114], [1.076, 6.918, 23.65], [6.331, 1.347, 21.832], [6.196, 9.276, 19.503], [2.765, 9.43, 19.543], [8.081, 1.664, 23.649], [8.167, 6.298, 17.996], [1.037, 0.181, 19.989], [6.362, 2.587, 17.634], [1.288, 8.134, 19.569], [1.08, 9.358, 23.587], [2.864, 4.167, 19.533], [8.081, 0.233, 22.115], [4.598, 1.671, 12.92], [8.941, 4.549, 13.788], [6.512, 3.822, 19.486], [2.831, 2.812, 23.224], [6.87, 8.881, 16.536], [7.78, 4.425, 11.166], [8.459, 1.818, 15.612], [5.091, 8.007, 16.351], [0.926, 0.839, 15.487], [2.137, 5.792, 16.231], [10.036, 8.596, 15.826], [4.518, 2.827, 19.462], [1.408, 7.356, 12.227], [3.96, 7.607, 13.268], [10.139, 3.707, 11.627], [8.145, 7.313, 16.252], [7.004, 4.454, 13.21], [0.729, 6.44, 18.838], [9.462, 7.108, 13.226], [4.146, 5.428, 16.206], [9.814, 5.052, 18.027], [6.672, 3.372, 14.862]]}, "structure_after_r2SCAN": {"cell_angstrom": [10.5, 10.5, 29.0], "elements": "O O Si O Si O O O O O Si Si O O O O O O O Si O O Si O O O O O Si O O O O Si O Si O Si O O Si O O O Si O O O Si O Si Si Si Si Si O O O O O O O O O Si Si Si Si O Si O Si Hf O O O Hf Hf O O O O O O Hf Hf O O O O O O O O O O O O O O O Hf Hf O O Hf Hf O O Hf Hf O O O Hf O O Hf Hf Hf O Hf O O O O O Hf O O Hf Hf O Hf O O O O Hf Hf O O Hf Hf Mg O La O O Mg La O La O La O Mg Mg O O O O", "tags": "000100110111100000111011001101010000010101100100101111111100111110000000112212212121222121111221222222112111122221221122112121122211211112121112111111111111111111", "positions_angstrom": [[3.497, 2.172, 6.445], [4.709, 10.22, 8.772], [0.591, 2.062, 8.806], [7.439, 2.578, 9.402], [2.102, 1.363, 6.455], [1.678, 7.81, 5.347], [0.712, 2.238, 10.378], [3.079, 3.648, 11.877], [9.574, 1.588, 8.463], [8.599, 0.647, 10.742], [6.831, 3.968, 9.929], [8.234, 7.936, 12.187], [5.367, 3.77, 10.624], [1.025, 2.388, 5.789], [9.637, 4.157, 6.538], [4.038, 8.484, 5.999], [7.383, 0.137, 8.414], [5.687, 0.768, 6.605], [5.004, 8.005, 10.77], [4.336, 4.644, 11.521], [1.119, 9.507, 13.441], [10.448, 8.305, 9.08], [4.595, 1.023, 9.73], [0.004, 6.092, 10.479], [1.365, 6.654, 7.727], [8.922, 6.267, 8.158], [8.416, 7.62, 10.598], [2.404, 7.935, 10.005], [2.509, 8.99, 6.105], [8.636, 9.454, 12.603], [2.26, 10.498, 5.58], [3.26, 1.246, 10.612], [4.19, 7.248, 8.375], [8.236, 1.189, 9.282], [9.948, 6.637, 5.812], [6.011, 10.142, 7.746], [7.526, 5.428, 6.118], [3.903, 7.207, 9.925], [5.747, 3.474, 6.519], [7.06, 1.04, 12.972], [4.978, 2.168, 7.059], [0.762, 5.409, 13.146], [9.236, 7.834, 18.026], [4.911, 2.234, 8.702], [9.001, 5.64, 6.666], [-0.062, 6.246, 15.414], [5.216, 6.1, 6.479], [1.629, 1.094, 8.003], [1.614, 0.463, 14.078], [0.963, 3.523, 8.166], [5.198, 8.067, 12.382], [9.527, 6.966, 9.54], [5.613, 0.648, 12.422], [3.109, 2.037, 12.046], [9.89, 5.765, 14.011], [3.591, 5.777, 10.574], [6.729, 7.534, 12.665], [1.82, 1.602, 12.899], [6.573, 4.87, 8.572], [2.074, 9.091, 7.657], [5.258, 9.63, 12.895], [5.761, 0.731, 10.816], [9.48, 1.64, 13.038], [5.142, 5.312, 12.697], [8.521, 0.583, 12.357], [6.244, 4.941, 6.965], [4.938, 7.596, 7.007], [1.471, 7.997, 8.653], [6.199, 8.6, 7.279], [1.042, 6.544, 6.128], [1.518, 5.007, 5.844], [0.704, 3.779, 6.564], [9.644, 9.483, 19.076], [3.09, 10.626, 14.677], [5.983, 6.866, 21.384], [9.483, 4.343, 21.195], [4.354, 1.553, 17.654], [7.732, 5.751, 21.677], [7.728, 9.63, 23.13], [7.742, 10.245, 19.445], [5.982, 4.342, 21.193], [7.494, 5.644, 19.507], [2.482, 6.866, 21.386], [1.868, 7.94, 15.669], [4.232, 5.752, 21.676], [0.731, 0.503, 21.662], [7.735, 7.191, 23.197], [1.192, 3.01, 18.524], [9.481, 1.623, 21.376], [5.985, 5.317, 17.296], [3.631, 2.694, 16.173], [6.343, 7.855, 18.08], [3.932, 8.369, 18.7], [4.23, 9.631, 23.134], [4.232, 7.19, 23.2], [9.997, 10.28, 17.291], [5.979, 9.594, 21.181], [4.23, 4.377, 23.146], [9.482, 6.869, 21.375], [4.23, 1.935, 23.191], [9.482, 9.597, 21.179], [5.983, 8.341, 22.767], [5.063, 4.007, 15.832], [4.271, 0.336, 19.552], [2.482, 9.592, 21.18], [9.625, 3.794, 18.954], [0.711, 1.355, 17.324], [5.698, 10.532, 17.33], [7.808, 3.036, 19.329], [0.731, 5.751, 21.675], [9.482, 8.339, 22.762], [0.733, 4.377, 23.147], [0.731, 1.935, 23.193], [2.569, 0.422, 17.536], [2.482, 8.34, 22.767], [2.481, 1.618, 21.375], [2.298, 5.92, 17.726], [3.367, 8.702, 14.811], [9.482, 3.085, 22.774], [5.982, 3.084, 22.773], [7.897, 10.237, 15.395], [4.399, 6.744, 17.559], [7.73, 4.377, 23.149], [9.536, 2.49, 17.292], [2.48, 4.342, 21.191], [4.314, 5.616, 19.429], [0.681, 5.296, 19.649], [4.23, 0.502, 21.661], [0.727, 7.19, 23.197], [5.981, 1.618, 21.378], [5.864, 9.525, 19.051], [2.448, 9.615, 19.106], [7.731, 1.935, 23.195], [7.827, 6.49, 17.543], [0.682, 0.413, 19.487], [6.054, 2.776, 17.21], [0.952, 8.34, 19.094], [0.73, 9.63, 23.133], [2.527, 4.417, 19.106], [7.732, 0.505, 21.661], [4.476, 1.684, 12.873], [8.832, 4.61, 13.756], [6.166, 4.059, 19.082], [2.482, 3.084, 22.771], [6.555, 9.013, 16.138], [7.807, 4.479, 11.118], [7.965, 1.938, 15.622], [4.789, 8.188, 15.985], [0.679, 1.015, 15.279], [1.92, 5.978, 15.789], [9.703, 8.812, 15.468], [4.176, 3.084, 18.997], [1.27, 7.43, 12.152], [3.745, 7.666, 13.038], [10.157, 3.615, 11.763], [7.788, 7.424, 15.776], [6.959, 4.622, 13.027], [0.408, 6.649, 18.277], [9.357, 7.145, 13.122], [3.882, 5.659, 15.769], [9.41, 5.21, 17.646], [6.419, 3.498, 14.54]]}, "run_times": ["melt and quench of 2 cells with the learned potential PET-MAD, 64 runs (162 atoms): 2,331 to 4,431 s each on 4 vCPUs (AMD EPYC, Intel Xeon).", "r²SCAN relaxation, 128 runs (162 atoms): 132 to 919 s each on 16 vCPUs (AMD EPYC, Intel Xeon).", "HSE06 single point, 4 runs (162 atoms): 407 to 680 s each on 16 vCPUs (AMD EPYC, Intel Xeon)."]}